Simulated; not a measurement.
{"formula": "Sc2Pd3Ge2", "space_group": "C2/m", "property": "optical response and colour of a metal", "method": {"name": "r²SCAN", "program": "dft", "known_error": "In our tests on 21 metals, its reflectance near 633 nm missed the measured one by 4 percentage points in the median, but by 19 to 28 in copper, TiN and AuAl₂, and in an earlier test by 38 in VN."}, "notes": ["The spectrum is that of independent particles, without local fields or spin–orbit coupling. The free electrons' damping isn't calculated, but taken as 0.1 eV. The transitions between bands are smeared by 0.1 eV, and their lifetimes, which would smooth peaks and dips, are left out.", "A reflectance is a flat surface's at normal incidence, and the colour is that of its mirror reflection in daylight. They and ε are means over polarisations. The film is free-standing and has that mean ε, and the sunlight is AM1.5G. The sphere is far smaller than the wavelength, and a value for a range is a mean over photon energy.", "The lowest plasmon is taken as the first energy at which ε₁ rises through zero with an ε₂ under 2, or under 5 if that zero is sharp. The strongest peak of energy loss can lie far higher. Over 8 eV ε₁ often grazes zero, so the plasmon can be many eV wide, and another zero could have counted. Its energy hasn't been tested against measurement."], "structure": {"cell": {"a": 9.786, "b": 4.026, "c": 6.11, "beta": 99.41}, "sites": [["Sc", "4i", 0.3843, 0, 0.6964], ["Pd", "2a", 0, 0, 0], ["Pd", "4i", 0.3095, 0, 0.1378], ["Ge", "4i", 0.1027, 0, 0.6472]], "relaxed_in": "r²SCAN", "starting_structure": "a calculated one from the Alexandria database"}, "values": {"unscreened_plasma_energy_of_free_electrons_eV": 3.02, "least_unscreened_plasma_energy_over_polarisations_eV": 2.63, "polarisation_of_plasmon_and_onset": "in the direction in which the crystal conducts best", "lowest_plasmon_eV": 14.01, "interband_onset_eV": null, "reflectance_percent": {"450 nm": 52, "550 nm": 50, "633 nm": 53, "650 nm": 53}, "permittivity_at_633_nm": {"ε1": 1.9, "ε2": 20}, "interband_ε2": {"0.5 eV": 53, "0.75 eV": 46, "1 eV": 37, "1.25 eV": 31, "1.5 eV": 26, "2 eV": 19, "3 eV": 14, "5 eV": 7.5}, "colour_CIELAB": {"L*": 76, "a*": 1, "b*": -1, "C*": 2}, "sunlight_absorbed_by_an_opaque_piece_percent": 44, "daylight_through_a_10_nm_film_percent": 24, "width_of_hyperbolic_range_eV": 0.0, "absorption_of_a_small_sphere_in_water_um2_per_um3": {"400 to 700 nm": 14, "700 to 1350 nm": 4.9}, "mean_interband_ε2_from_800_to_2500_nm": 38}, "ground_state": {"method": "r²SCAN", "program": "dft", "energy_above_hull_meV_per_atom": 89, "magnetic_order": "none"}, "notes_on_the_results": {"notes": ["The free electrons' plasma energy is 3.02 eV (3.3 along b, 3.1 at 27° from c and 2.6 at 18° from a). The plasmon is given for light polarised in the direction in which the crystal conducts best. That polarisation's ε₁ first rises through zero at 0.38 eV, but with an ε₂ of 68 that is too damped to count as a plasmon. The lowest zero that is sharp, or has little loss, is the plasmon at 14.01 eV.", "Up to 8 eV, the mean ε₂ of the transitions between bands has a local peak of 56 at 0.6 eV. For light polarised in the direction in which the crystal conducts best, the ε₂ of the transitions between bands is already over 1 at 0.3 eV, the lowest energy that is looked at, so no onset is given. A clear window, in which it stays under 1 just above the plasmon, is looked for only where the plasmon lies under 5 eV.", "At 633 nm, by axis, ε is −2.2 + 17i at 37° from c, −0.61 + 16i along b and 8.6 + 25i at 46° from a. Depending on the polarisation, the reflectance runs from 51 to 54%, a contrast of 3 points.", "The absorption of a small sphere of it in water has no strong, clear peak between 0.5 and 5 eV, but rises to 69 μm² per μm³ by 5 eV. The sphere's plasmon needs ε₁ near −3.5 and a small ε₂.", "From 1.10 eV to 2.18 eV, ε₁ is negative for one polarisation and positive for another, and that is the widest of several such stretches. But to count as hyperbolic it has to be larger in size than ε₂ in both, and no such range is 0.05 eV wide. Within that stretch it comes nearest at 1.36 eV, where ε is −9.4 + 29i along b and 9.7 + 26i at 49° from c."]}, "run_times": {"this_property": ["r²SCAN single point with independent-particle optics (7 atoms, 576 k-points, 114 bands, k·p interpolation between the k-points): 2.5 min on 4 vCPUs (Intel Xeon)."]}}